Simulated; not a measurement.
{"series": "A free film of polar orthorhombic (Pca2₁) HfO2 with (011) faces, 8 layers of cations thick, bare", "what_changes": "the strain", "about": "These values are gathered from the members' own records, and the series may have further members that aren't given here. A pair of members is compared in the methods that have both. The methods disagree on it if two put it in opposite orders, each by more than any stated margin, and it's otherwise too close to tell if one is within that margin. Signs are counted likewise. A percentage is null where the mean size is within the margin. Agreement between methods doesn't show that they're right.", "quantities": [{"quantity": "the film's energy over the compound's usual crystal, in meV per cation", "methods_and_checks": ["Single points, in VASP unless another code is named, on r²SCAN+rVV10 structures that the learned potential PET-MAD searched, at 0 K with static nuclei. One-shot HSE06 is HSE06's energy and levels on r²SCAN+rVV10's orbitals, without self-consistency. r²SCAN+rVV10's bare surface energies, as means over Wulff shapes, against 17 measured on oxides, nearly all by calorimetry on powders: 28% off on average (our mark is 25%), and 7 are too large in size; the changes between them are 79% off (mark 50%), and 37 of 49 go the right way. This missed our marks. The measurements disagree too: monoclinic ZrO2 has 3.45 J/m² by its heat of solution (Radha et al., 2009), and 1.93 by that of adsorbing water (Drazin and Castro, 2015). r²SCAN+rVV10's shifts of the outer atoms, against 18 from diffraction on TiO2, Al2O3, MgO and ZnO: 64% off on average (our mark is 40%), and 12 are too large in size; 16 of 18 have the right sign. This missed our marks. A search with twice the effort, from another seed, found a lower form, by over 0.02 J/m², in 0 of 40 bare films that keep their phase. The largest gain was 0.00 J/m², or 0% of their mean surface energy. The records give the forms so found, but a film with no such start may have missed as much."], "members": [{"member": "at -3% biaxial strain", "note": "A film that we count as having left this phase is 0.83 J/m² lower in r²SCAN+rVV10. Its faces have over 11 μC/cm² of uncancelled charge. Any faces with which it leaves its phase are passed over, so its faces needn't be those that it has at other thicknesses.", "r²SCAN+rVV10": 807.4, "r²SCAN": 757.2, "PBEsol": 706.7, "LDA": 743.4, "one-shot HSE06": 714.9, "HSE06": 712.7}, {"member": "at -1.5% biaxial strain", "note": "A film that we count as having left this phase is 0.59 J/m² lower in r²SCAN+rVV10. Its faces have over 11 μC/cm² of uncancelled charge. Any faces with which it leaves its phase are passed over, so its faces needn't be those that it has at other thicknesses.", "r²SCAN+rVV10": 721.8, "r²SCAN": 666.3, "PBEsol": 622.7, "LDA": 665.9, "one-shot HSE06": 625.8, "HSE06": 624.0}, {"member": "at its crystal's own lattice", "note": "A film that we count as having left this phase is 0.36 J/m² lower in r²SCAN+rVV10. Its faces have over 11 μC/cm² of uncancelled charge. Any faces with which it leaves its phase are passed over, so its faces needn't be those that it has at other thicknesses.", "r²SCAN+rVV10": 669.5, "r²SCAN": 608.7, "PBEsol": 568.0, "LDA": 622.2, "one-shot HSE06": 573.3, "HSE06": 571.7}, {"member": "at +1.5% biaxial strain", "note": "A film that we count as having left this phase is 0.28 J/m² lower in r²SCAN+rVV10. Its faces have over 11 μC/cm² of uncancelled charge. Any faces with which it leaves its phase are passed over, so its faces needn't be those that it has at other thicknesses.", "r²SCAN+rVV10": 685.8, "r²SCAN": 617.8, "PBEsol": 582.9, "LDA": 655.8, "one-shot HSE06": 584.2, "HSE06": 582.6}, {"member": "at +3% biaxial strain", "note": "It has left its phase, as it was cut.", "r²SCAN+rVV10": 664.6, "r²SCAN": 581.6, "PBEsol": 545.9, "LDA": 641.7, "one-shot HSE06": 542.5, "HSE06": 539.3}, {"member": "with its lattice free", "note": "It has left its phase, as it was cut.", "r²SCAN+rVV10": 456.8, "r²SCAN": 393.4, "PBEsol": 350.5, "LDA": 401.0, "one-shot HSE06": 353.0, "HSE06": 351.1}], "agreement": {"margin": 3.0, "all methods": {"on_each_member's_sign": {"agree": 6, "disagree": 0}, "on_each_pair's_order": {"agree": 14, "disagree": 1}}, "r²SCAN against r²SCAN+rVV10": {"on_each_member's_sign": {"agree": 6, "disagree": 0}, "on_each_pair's_order": {"agree": 15, "disagree": 0}, "mean_difference": -63.5, "mean_absolute_difference_as_percent_of_the_mean_size": 9.5, "mean_absolute_difference_in_changes_between_members_as_percent_of_their_mean_size": 10.5}, "PBEsol against r²SCAN+rVV10": {"on_each_member's_sign": {"agree": 6, "disagree": 0}, "on_each_pair's_order": {"agree": 15, "disagree": 0}, "mean_difference": -105.0, "mean_absolute_difference_as_percent_of_the_mean_size": 15.7, "mean_absolute_difference_in_changes_between_members_as_percent_of_their_mean_size": 6.0}, "LDA against r²SCAN+rVV10": {"on_each_member's_sign": {"agree": 6, "disagree": 0}, "on_each_pair's_order": {"agree": 14, "disagree": 1}, "mean_difference": -46.0, "mean_absolute_difference_as_percent_of_the_mean_size": 6.9, "mean_absolute_difference_in_changes_between_members_as_percent_of_their_mean_size": 15.0}, "one-shot HSE06 against r²SCAN+rVV10": {"on_each_member's_sign": {"agree": 6, "disagree": 0}, "on_each_pair's_order": {"agree": 15, "disagree": 0}, "mean_difference": -102.0, "mean_absolute_difference_as_percent_of_the_mean_size": 15.3, "mean_absolute_difference_in_changes_between_members_as_percent_of_their_mean_size": 9.1}, "HSE06 against r²SCAN+rVV10": {"on_each_member's_sign": {"agree": 6, "disagree": 0}, "on_each_pair's_order": {"agree": 15, "disagree": 0}, "mean_difference": -104.0, "mean_absolute_difference_as_percent_of_the_mean_size": 15.6, "mean_absolute_difference_in_changes_between_members_as_percent_of_their_mean_size": 9.4}}}, {"quantity": "the film's gap, in eV", "methods_and_checks": ["Single points, in VASP unless another code is named, on r²SCAN+rVV10 structures that the learned potential PET-MAD searched, at 0 K with static nuclei. One-shot HSE06 is HSE06's energy and levels on r²SCAN+rVV10's orbitals, without self-consistency. The crystals' ionisation energies in HSE06, one-shot or self-consistent, against 9 from photoemission on oxides and GaN: 7% off on average (our mark is 10%), and 3 are too large in size; the changes between them are 71% off (mark 50%), and 24 of 27 go the right way. This missed our marks. A search with twice the effort, from another seed, found a lower form, by over 0.02 J/m², in 0 of 40 bare films that keep their phase. The largest gain was 0.00 J/m², or 0% of their mean surface energy. The records give the forms so found, but a film with no such start may have missed as much. One-shot gaps are wider than self-consistent ones by 10% in TiO2, 32% in CeO2, and within 5% of them in our other compounds that had both."], "members": [{"member": "at -3% biaxial strain", "note": "A film that we count as having left this phase is 0.83 J/m² lower in r²SCAN+rVV10. Its faces have over 11 μC/cm² of uncancelled charge. Any faces with which it leaves its phase are passed over, so its faces needn't be those that it has at other thicknesses.", "r²SCAN+rVV10": 1.89, "one-shot HSE06": 3.11, "HSE06": 2.86}, {"member": "at -1.5% biaxial strain", "note": "A film that we count as having left this phase is 0.59 J/m² lower in r²SCAN+rVV10. Its faces have over 11 μC/cm² of uncancelled charge. Any faces with which it leaves its phase are passed over, so its faces needn't be those that it has at other thicknesses.", "r²SCAN+rVV10": 2.52, "one-shot HSE06": 3.49, "HSE06": 3.25}, {"member": "at its crystal's own lattice", "note": "A film that we count as having left this phase is 0.36 J/m² lower in r²SCAN+rVV10. Its faces have over 11 μC/cm² of uncancelled charge. Any faces with which it leaves its phase are passed over, so its faces needn't be those that it has at other thicknesses.", "r²SCAN+rVV10": 2.67, "one-shot HSE06": 3.68, "HSE06": 3.44}, {"member": "at +1.5% biaxial strain", "note": "A film that we count as having left this phase is 0.28 J/m² lower in r²SCAN+rVV10. Its faces have over 11 μC/cm² of uncancelled charge. Any faces with which it leaves its phase are passed over, so its faces needn't be those that it has at other thicknesses.", "r²SCAN+rVV10": 2.88, "one-shot HSE06": 3.91, "HSE06": 3.68}, {"member": "at +3% biaxial strain", "note": "It has left its phase, as it was cut.", "r²SCAN+rVV10": 4.51, "one-shot HSE06": 5.58, "HSE06": 5.43}, {"member": "with its lattice free", "note": "It has left its phase, as it was cut.", "r²SCAN+rVV10": 4.7, "one-shot HSE06": 5.9, "HSE06": 5.81}], "agreement": {"margin": 0.05, "all methods": {"on_each_member's_sign": {"agree": 6, "disagree": 0}, "on_each_pair's_order": {"agree": 15, "disagree": 0}}, "one-shot HSE06 against r²SCAN+rVV10": {"on_each_member's_sign": {"agree": 6, "disagree": 0}, "on_each_pair's_order": {"agree": 15, "disagree": 0}, "mean_difference": 1.08, "mean_absolute_difference_as_percent_of_the_mean_size": 33.9, "mean_absolute_difference_in_changes_between_members_as_percent_of_their_mean_size": 9.2}, "HSE06 against r²SCAN+rVV10": {"on_each_member's_sign": {"agree": 6, "disagree": 0}, "on_each_pair's_order": {"agree": 15, "disagree": 0}, "mean_difference": 0.883, "mean_absolute_difference_as_percent_of_the_mean_size": 27.6, "mean_absolute_difference_in_changes_between_members_as_percent_of_their_mean_size": 13.0}}}, {"quantity": "the vacuum's level beside the polarisation's negative face, over that beside its positive one, in eV", "methods_and_checks": ["Single points, in VASP unless another code is named, on r²SCAN+rVV10 structures that the learned potential PET-MAD searched, at 0 K with static nuclei. One-shot HSE06 is HSE06's energy and levels on r²SCAN+rVV10's orbitals, without self-consistency. It hasn't been checked against measurements. A search with twice the effort, from another seed, found a lower form, by over 0.02 J/m², in 0 of 40 bare films that keep their phase. The largest gain was 0.00 J/m², or 0% of their mean surface energy. The records give the forms so found, but a film with no such start may have missed as much."], "members": [{"member": "at -3% biaxial strain", "note": "A film that we count as having left this phase is 0.83 J/m² lower in r²SCAN+rVV10. Its faces have over 11 μC/cm² of uncancelled charge. Any faces with which it leaves its phase are passed over, so its faces needn't be those that it has at other thicknesses.", "r²SCAN+rVV10": 1.51, "r²SCAN": 1.51, "PBEsol": 1.26, "LDA": 1.25}, {"member": "at -1.5% biaxial strain", "note": "A film that we count as having left this phase is 0.59 J/m² lower in r²SCAN+rVV10. Its faces have over 11 μC/cm² of uncancelled charge. Any faces with which it leaves its phase are passed over, so its faces needn't be those that it has at other thicknesses.", "r²SCAN+rVV10": 2.22, "r²SCAN": 2.22, "PBEsol": 2.0, "LDA": 1.98}, {"member": "at its crystal's own lattice", "note": "A film that we count as having left this phase is 0.36 J/m² lower in r²SCAN+rVV10. Its faces have over 11 μC/cm² of uncancelled charge. Any faces with which it leaves its phase are passed over, so its faces needn't be those that it has at other thicknesses.", "r²SCAN+rVV10": 2.06, "r²SCAN": 2.06, "PBEsol": 1.88, "LDA": 1.86}, {"member": "at +1.5% biaxial strain", "note": "A film that we count as having left this phase is 0.28 J/m² lower in r²SCAN+rVV10. Its faces have over 11 μC/cm² of uncancelled charge. Any faces with which it leaves its phase are passed over, so its faces needn't be those that it has at other thicknesses.", "r²SCAN+rVV10": 1.72, "r²SCAN": 1.72, "PBEsol": 1.56, "LDA": 1.55}, {"member": "at +3% biaxial strain", "note": "It has left its phase, as it was cut.", "r²SCAN+rVV10": 0.0, "r²SCAN": 0.0, "PBEsol": 0.0, "LDA": 0.0}, {"member": "with its lattice free", "note": "It has left its phase, as it was cut.", "r²SCAN+rVV10": 0.0, "r²SCAN": 0.0, "PBEsol": 0.0, "LDA": 0.0}], "agreement": {"margin": 0.05, "all methods": {"on_each_member's_sign": {"agree": 4, "disagree": 0, "too_close_to_tell": 2}, "on_each_pair's_order": {"agree": 14, "disagree": 0, "too_close_to_tell": 1}}, "r²SCAN against r²SCAN+rVV10": {"on_each_member's_sign": {"agree": 4, "disagree": 0, "too_close_to_tell": 2}, "on_each_pair's_order": {"agree": 14, "disagree": 0, "too_close_to_tell": 1}, "mean_difference": 0.0, "mean_absolute_difference_as_percent_of_the_mean_size": 0.0, "mean_absolute_difference_in_changes_between_members_as_percent_of_their_mean_size": 0.0}, "PBEsol against r²SCAN+rVV10": {"on_each_member's_sign": {"agree": 4, "disagree": 0, "too_close_to_tell": 2}, "on_each_pair's_order": {"agree": 14, "disagree": 0, "too_close_to_tell": 1}, "mean_difference": -0.135, "mean_absolute_difference_as_percent_of_the_mean_size": 10.8, "mean_absolute_difference_in_changes_between_members_as_percent_of_their_mean_size": 11.0}, "LDA against r²SCAN+rVV10": {"on_each_member's_sign": {"agree": 4, "disagree": 0, "too_close_to_tell": 2}, "on_each_pair's_order": {"agree": 14, "disagree": 0, "too_close_to_tell": 1}, "mean_difference": -0.145, "mean_absolute_difference_as_percent_of_the_mean_size": 11.6, "mean_absolute_difference_in_changes_between_members_as_percent_of_their_mean_size": 11.7}}}, {"quantity": "the polar shift in the film's middle, as a percentage of the crystal's", "methods_and_checks": ["Single points, in VASP unless another code is named, on r²SCAN+rVV10 structures that the learned potential PET-MAD searched, at 0 K with static nuclei. One-shot HSE06 is HSE06's energy and levels on r²SCAN+rVV10's orbitals, without self-consistency. It hasn't been checked against measurements. A search with twice the effort, from another seed, found a lower form, by over 0.02 J/m², in 0 of 40 bare films that keep their phase. The largest gain was 0.00 J/m², or 0% of their mean surface energy. The records give the forms so found, but a film with no such start may have missed as much."], "members": [{"member": "at -3% biaxial strain", "note": "A film that we count as having left this phase is 0.83 J/m² lower in r²SCAN+rVV10. Its faces have over 11 μC/cm² of uncancelled charge. Any faces with which it leaves its phase are passed over, so its faces needn't be those that it has at other thicknesses.", "r²SCAN+rVV10": 68.0}, {"member": "at -1.5% biaxial strain", "note": "A film that we count as having left this phase is 0.59 J/m² lower in r²SCAN+rVV10. Its faces have over 11 μC/cm² of uncancelled charge. Any faces with which it leaves its phase are passed over, so its faces needn't be those that it has at other thicknesses.", "r²SCAN+rVV10": 67.0}, {"member": "at its crystal's own lattice", "note": "A film that we count as having left this phase is 0.36 J/m² lower in r²SCAN+rVV10. Its faces have over 11 μC/cm² of uncancelled charge. Any faces with which it leaves its phase are passed over, so its faces needn't be those that it has at other thicknesses.", "r²SCAN+rVV10": 38.0}, {"member": "at +1.5% biaxial strain", "note": "A film that we count as having left this phase is 0.28 J/m² lower in r²SCAN+rVV10. Its faces have over 11 μC/cm² of uncancelled charge. Any faces with which it leaves its phase are passed over, so its faces needn't be those that it has at other thicknesses.", "r²SCAN+rVV10": 40.0}, {"member": "at +3% biaxial strain", "note": "It has left its phase, as it was cut."}, {"member": "with its lattice free", "note": "It has left its phase, as it was cut."}]}]}